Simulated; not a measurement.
{"formula": "La2Cu3Ga5", "space_group": "P-4m2", "property": "electric field gradients and quadrupole couplings", "method": {"name": "r²SCAN", "program": "dft", "known_error": "In our tests on 74 crystals, 83 quadrupole couplings of various elements lay typically 10% from the measured ones, and within 25% four times in five, though small ones can be far off."}, "notes": ["The gradients are for atoms at rest. Vzz is the tensor's principal value of largest size. A coupling is the size of eQVzz/h, for the isotope's tabulated quadrupole moment Q (Stone, IAEA, INDC(NDS)-0833, 2021). A site's number counts its element's sites in the structure's order."], "caution": "Some of these results are doubtful; see the notes after them.", "values": {"sites": {"La": {"Vzz_1e21_V_per_m2": -4.27, "asymmetry": 0.94, "isotope": "139La", "quadrupole_coupling_size_MHz": 21.3, "highest_NQR_line_MHz": 4.12}, "Cu1": {"Vzz_1e21_V_per_m2": -0.91, "asymmetry": 0.0, "Vzz_axis": "along c", "isotope": "63Cu", "quadrupole_coupling_size_MHz": 4.85, "highest_NQR_line_MHz": 2.43}, "Cu2": {"Vzz_1e21_V_per_m2": -0.48, "asymmetry": 0.0, "Vzz_axis": "along c", "isotope": "63Cu", "quadrupole_coupling_size_MHz": 2.56, "highest_NQR_line_MHz": 1.28}, "Cu3": {"Vzz_1e21_V_per_m2": -2.48, "asymmetry": 0.0, "Vzz_axis": "along c", "isotope": "63Cu", "quadrupole_coupling_size_MHz": 13.2, "highest_NQR_line_MHz": 6.59}, "Ga1": {"Vzz_1e21_V_per_m2": -4.34, "asymmetry": 0.0, "isotope": "69Ga", "quadrupole_coupling_size_MHz": 17.9, "highest_NQR_line_MHz": 8.96}, "Ga2": {"Vzz_1e21_V_per_m2": -2.63, "asymmetry": 0.51, "isotope": "69Ga", "quadrupole_coupling_size_MHz": 10.9, "highest_NQR_line_MHz": 5.66}, "Ga3": {"Vzz_1e21_V_per_m2": 3.79, "asymmetry": 0.03, "isotope": "69Ga", "quadrupole_coupling_size_MHz": 15.7, "highest_NQR_line_MHz": 7.84}}}, "structure": {"cell": {"a": 4.284, "c": 10.22}, "sites": [["La", "2g", 0, 0.5, 0.2438], ["Cu", "1a", 0, 0, 0], ["Cu", "1b", 0.5, 0.5, 0], ["Cu", "1c", 0.5, 0.5, 0.5], ["Ga", "1d", 0, 0, 0.5], ["Ga", "2g", 0, 0.5, 0.6339], ["Ga", "2g", 0, 0.5, 0.8833]], "relaxed_in": "r²SCAN", "starting_structure": "a calculated one from the Materials Project"}, "ground_state": {"method": "r²SCAN", "program": "dft", "energy_above_hull_meV_per_atom": 18, "magnetic_order": "none"}, "notes_on_the_results": {"notes": ["At Cu2, a coarser mesh of k-points changes the gradient by 6%.", "By Löwdin's projections, Cu1's d orbitals hold 9.69 electrons, and dxy + dx²−y² − (dxz + dyz)/2 − dz² is +0.01, with z along the axis of Vzz; Cu2's d orbitals hold 9.69 electrons, and dxy + dx²−y² − (dxz + dyz)/2 − dz² is +0.01, with z along the axis of Vzz; Cu3's d orbitals hold 9.71 electrons, and dxy + dx²−y² − (dxz + dyz)/2 − dz² is +0.01, with z along the axis of Vzz. These counts move charge from anions to cations, so they compare only between sites with like neighbours, and to about 0.03 electron. A positive imbalance makes Vzz more positive, but uneven p orbitals, which aren't counted, often outweigh it.", "At La, Ga1, Ga2 and Ga3, a coarser mesh of k-points may change the gradient by up to a quarter, or by 0.04 × 10²¹ V/m² where it is small.", "Where the asymmetry is near 1, Vzz's sign and axis say little.", "The remaining notes are on the crystal's structure and ground state.", "Another structure of this formula, one from Alexandria in space group Ibam, lies 18 meV per atom below the crystal."]}, "run_times": {"this_property": ["r²SCAN single point with electric field gradients (10 atoms, 2,250 k-points): 41 s on 16 vCPUs (AMD EPYC).", "r²SCAN single point with electric field gradients (10 atoms, 968 k-points): 69 s on 4 vCPUs (AMD EPYC).", "r²SCAN single point (10 atoms, 486 k-points): 54 s on 4 vCPUs (AMD EPYC).", "Together these used 19 vCPU-minutes."]}}